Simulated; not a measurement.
{"formula": "Ba3InAs3", "space_group": "Cmce", "property": "refractive index and optical absorption", "method": {"name": "r²SCAN+rVV10 by independent particles, moved to HSE06's gap, without excitons, local fields, phonons or spin–orbit coupling", "program": "dft", "known_error": "In our tests on 54 crystals with direct gaps over 1.2 eV, it missed the refractive index measured below the gap by 3% on average, while Abbe numbers were about a quarter too high, and absorption near the edge was often only half the measured."}, "notes": ["The onsets share the error of HSE06's gap. In our tests on 150 semiconductors to which it gave 1 to 4 eV, HSE06 missed the measured gap by 0.3 eV on average, and was up to about 1 eV too narrow in ionic ones."], "caution": "Some of these results are doubtful; see the notes after them.", "structure": {"cell": {"a": 20.324, "b": 6.994, "c": 13.479}, "sites": [["Ba", "8f", 0, 0.1748, 0.15], ["Ba", "16g", 0.1767, 0.1857, 0.8691], ["In", "8d", 0.4134, 0, 0], ["As", "8f", 0, 0.2141, 0.3968], ["As", "16g", 0.1602, 0.2085, 0.6225]], "relaxed_in": "r²SCAN+rVV10", "starting_structure": "a guess, made by putting other elements into another crystal's structure, and relaxing or resizing it with learned potentials"}, "values": {"refractive_index_at_long_wavelengths": 2.96, "electronic_permittivity": 8.75, "refractive_index_at_589_nm": 3.56, "refractive_index_at_589_nm_by_polarisation": {"along a": 3.63, "along b": 3.52, "along c": 3.53}, "birefringence_at_long_wavelengths": 0.1, "birefringence_at_589_nm": 0.119, "abbe_number": null, "onset_of_direct_absorption_at_1_per_μm_eV": 1.29, "onset_above_band_gap_eV": 0.2, "onset_of_direct_absorption_at_10_per_μm_eV": 1.98, "direct_absorption_at_589_nm_per_μm": 12, "efficiency_of_an_ideal_solar_cell_0.5_μm_thick_by_direct_absorption_percent": 26.3}, "ground_state": {"method": "r²SCAN+rVV10", "program": "dft", "energy_above_hull_meV_per_atom": 22, "magnetic_order": "none"}, "notes_on_the_results": {"notes": ["Every transition is moved up by 0.32 eV, which makes the least direct gap 1.09 eV, as in HSE06. That is also its band gap.", "The transition across r²SCAN+rVV10's least direct gap, at Γ, is forbidden or nearly so: its Kane energy 2|p|²/m is under 0.01 eV. The first transition at that point whose mean Kane energy is 1 eV or more lies 0.76 eV higher.", "Some polarisation reaches 1 per μm at 1.26 eV, and at 1.56 eV all of them do, a spread of 0.30 eV. By axis, it is first reached at 1.56 eV along a, 1.28 eV along b and 1.26 eV along c.", "Up to 8 eV, the mean ε₂, smoothed by 0.1 eV, has a peak of 11 at 3.8 eV.", "Light of 589 nm lies above the direct gap, so the index there is the real part of a complex one, which we haven't tested and which can change fast with the wavelength. The mean index doesn't rise from 656 nm to 486, where it is 3.56 and 3.50, so it has no Abbe number.", "Sunlight (AM1.5G) offers 44.4 mA/cm² above the band gap of 1.09 eV, of which a film 500 nm thick on a mirror, with no reflection at its front, absorbs 36.2. With only the radiative loss of a perfect absorber with that gap, a film's efficiency would be 26.3%.", "Spin–orbit coupling, which is left out, narrows the band gap by 0.05 eV, and may move the onsets by as much.", "The remaining notes are on the crystal's structure and ground state.", "The crystal lies 22 meV per atom above another structure of this formula, a measured one (COD 8103915) in space group Pnma.", "At its size, the gap in r²SCAN+rVV10 is typically 20 to 40% too narrow, by our tests, and can be under half the real one."]}, "run_times": {"this_property": ["HSE06 single point with band energies (28 atoms, 6 k-points, bands at 4 k-points): 45 s on 32 vCPUs (Intel Xeon).", "r²SCAN+rVV10 single point with independent-particle optics (28 atoms, 45 k-points, 399 bands, k·p interpolation between the k-points): 91 s on 16 vCPUs (AMD EPYC).", "r²SCAN+rVV10 single point with independent-particle optics (28 atoms, 45 k-points, 1 k-point for the optics, 106 empty bands): 46 s on 16 vCPUs (Intel Xeon).", "Together these used 61 vCPU-minutes."]}}